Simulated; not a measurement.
{"formula": "Sr2RhCu6Zn", "space_group": "C2/m", "property": "relaxed structure and formation energy", "method": {"name": "r²SCAN", "program": "dft", "known_error": "On alloys and other crystals with few anions or none in our tests, it missed measured formation enthalpies by 0.05 eV per atom and volumes by 1.5% on average. Its competing phases and elements may have used any of our builds. Put on one zero, their energies agreed within 0.13 meV per atom in nine of ten, but about one magnetic run in fifty ended in another state."}, "notes": ["A learned potential took the relaxation's first steps, and DFT finished it. No distortion of lower symmetry was looked for, except any that an order of spins or orbitals brings, so the crystal may be unstable against one.", "The hull is built from a list of measured and predicted phases of these elements, in the same method. Most of those were relaxed by a learned potential and then loosely by DFT, which in a few left the potential's cell as it was.", "In our tests the cohesive energies of 22 transition metals missed by 0.4 eV per atom on average, and a compound carries its elements' errors in proportion.", "The states at the Fermi level are averaged over about 0.1 eV.", "A label such as Cu1 counts that element's sites, in the structure's order.", "The formation energy is relative to fcc Sr (ferromagnetic in r²SCAN, unlike the real metal; the moments lower that metal by about 8 meV per Sr atom), fcc Rh, fcc Cu and hcp Zn.", "Our list of phases has no other structure of this formula, so none was compared."], "values": {"formation_energy_eV_per_atom": -0.091, "energy_above_hull_meV_per_atom": 68, "cohesive_energy_eV_per_atom": 3.48, "band_gap_eV": 0.0, "states_at_fermi_level_per_eV_per_atom": 0.37, "unenhanced_sommerfeld_coefficient_mJ_per_K2_per_mol_of_atoms": 0.87, "density_g_per_cm3": 6.49, "volume_Å3_per_atom": 18.54, "magnetic_order": "none", "dimensions_of_bonding": 3, "is_polar": false, "nearest_neighbours_Å": {"Cu–Cu": 2.41, "Cu–Zn": 2.44, "Rh–Cu": 2.51, "Sr–Cu": 3.08}, "neighbours": {"Sr": "11 Cu at 3.08 to 3.53 Å, 2 Rh at 3.24 Å and 2 Zn at 3.46 Å", "Rh": "6 Cu (4 at 2.51 and 2 at 2.61 Å) and 4 Sr at 3.24 Å", "Cu1": "6 Cu (2 at 2.41, 2 at 2.42 and 2 at 2.91 Å), 1 Zn at 2.57 Å, 1 Rh at 2.61 Å and 3 Sr (2 at 3.08 and 1 at 3.35 Å)", "Cu2": "4 Cu at 2.41 to 2.50 Å, 1 Zn at 2.44 Å, 1 Rh at 2.51 Å and 4 Sr at 3.15 to 3.53 Å", "Zn": "6 Cu (4 at 2.44 and 2 at 2.57 Å) and 4 Sr at 3.46 Å"}, "lowest_mixture_of_other_formulas": [{"formula": "SrCu13", "space_group": "Fm-3c", "share_of_atoms": 0.6, "formation_energy_eV_per_atom": -0.031, "structure_is_by_analogy": true}, {"formula": "Sr2RhZn", "space_group": "R3m", "share_of_atoms": 0.271, "formation_energy_eV_per_atom": -0.373, "structure_is_from": "Alexandria"}, {"formula": "SrRhCu4", "space_group": "Cmmm", "share_of_atoms": 0.064, "formation_energy_eV_per_atom": -0.145, "structure_is_from": "our own calculations"}, {"formula": "SrRh2Zn3", "space_group": "Cmcm", "share_of_atoms": 0.064, "formation_energy_eV_per_atom": -0.454, "structure_is_from": "Alexandria"}], "energy_above_that_mixture_meV_per_atom": 68}, "structure": {"cell": {"a": 12.171, "b": 4.955, "c": 8.504, "beta": 133.69}, "sites": [["Sr", "4i", 0.2686, 0, 0.8221], ["Rh", "2a", 0, 0, 0], ["Cu", "4i", 0.2509, 0, 0.4107], ["Cu", "8j", 0.0309, 0.2477, 0.286], ["Zn", "2d", 0, 0.5, 0.5]], "relaxed_in": "r²SCAN", "before_relaxation": {"source": "a calculated one from the Alexandria database", "space_group": "C2/m", "cell": {"a": 12.349, "b": 4.988, "c": 8.686, "beta": 134.17}, "sites": [["Sr", "4i", 0.2695, 0, 0.8197], ["Rh", "2a", 0, 0, 0], ["Cu", "4i", 0.2504, 0, 0.4129], ["Cu", "8j", 0.0264, 0.2477, 0.2816], ["Zn", "2d", 0, 0.5, 0.5]]}}, "notes_on_the_results": {"notes": ["No lower state came from starting with parallel or opposed spins."]}, "run_times": {"relaxation_and_ground_state": ["The learned potential PET-MAD, first guess at the structure, which DFT may not use (10 atoms): 14 s on 4 vCPUs (AMD EPYC).", "r²SCAN single point, 3 runs (10 atoms): from 25 s (192 k-points, light settings) to 29 s (48 k-points, spin-polarised) on 4 vCPUs (Intel Xeon), summing to 80 s.", "r²SCAN single point, 8 runs: from 7 s (10 atoms, 160 k-points, spin-polarised, light settings) to 41 s (20 atoms, 96 k-points, spin-polarised, light settings) on 16 vCPUs, summing to 2.7 min.", "r²SCAN relaxation, 2 runs (10 atoms): 9 s (240 k-points, 5 steps) and 33 s (500 k-points, 4 steps) on 16 vCPUs.", "r²SCAN single point with band energies (10 atoms, 256 k-points, bands at 362 k-points): 33 s on 16 vCPUs (Intel Xeon).", "Together these used 69 vCPU-minutes."]}}